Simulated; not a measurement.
{"formula": "SrPd4Ag2", "space_group": "I4/mmm", "property": "optical response and colour of a metal", "method": {"name": "r²SCAN", "program": "dft", "known_error": "In our tests on 21 metals, its reflectance near 633 nm missed the measured one by 4 percentage points in the median, but by 19 to 28 in copper, TiN and AuAl₂, and in an earlier test by 38 in VN."}, "notes": ["The spectrum is that of independent particles, without local fields or spin–orbit coupling. The free electrons' damping isn't calculated, but taken as 0.1 eV. The transitions between bands are smeared by 0.1 eV, and their lifetimes, which would smooth peaks and dips, are left out.", "A reflectance is a flat surface's at normal incidence, and the colour is that of its mirror reflection in daylight. They and ε are means over polarisations. The film is free-standing and has that mean ε, and the sunlight is AM1.5G. The sphere is far smaller than the wavelength, and a value for a range is a mean over photon energy. The dip is the lowest clear local minimum from 390 to 750 nm, and its place is only rough.", "r²SCAN puts the filled d bands of Ag too high, so any transitions from them begin too low, in a true metal by some tenths of an eV.", "The lowest plasmon is taken as the first energy at which ε₁ rises through zero with an ε₂ under 2, or under 5 if that zero is sharp. The strongest peak of energy loss can lie far higher."], "structure": {"cell": {"a": 6.916, "c": 5.367}, "sites": [["Sr", "2a", 0, 0, 0], ["Pd", "8h", 0.3031, 0.3031, 0], ["Ag", "4d", 0, 0.5, 0.25]], "relaxed_in": "r²SCAN", "starting_structure": "a calculated one from the Alexandria database"}, "values": {"unscreened_plasma_energy_of_free_electrons_eV": 3.91, "least_unscreened_plasma_energy_over_polarisations_eV": 3.66, "polarisation_of_plasmon_and_onset": "along c", "lowest_plasmon_eV": 6.76, "interband_onset_eV": null, "reflectance_percent": {"450 nm": 42, "550 nm": 46, "633 nm": 50, "650 nm": 50}, "permittivity_at_633_nm": {"ε1": -1.4, "ε2": 14}, "dip_in_reflectance": {"wavelength_nm": 460, "reflectance_percent": 42}, "interband_ε2": {"0.5 eV": 51, "0.75 eV": 44, "1 eV": 30, "1.25 eV": 20, "1.5 eV": 15, "2 eV": 13, "3 eV": 12, "5 eV": 4.3}, "plasmonic_quality_−ε1/ε2_at_633_nm": 0.1, "colour_CIELAB": {"L*": 74, "a*": 3, "b*": 4, "C*": 5}, "sunlight_absorbed_by_an_opaque_piece_percent": 44, "daylight_through_a_10_nm_film_percent": 35, "width_of_hyperbolic_range_eV": 0.0, "absorption_of_a_small_sphere_in_water_um2_per_um3": {"400 to 700 nm": 20, "700 to 1350 nm": 7.7}, "mean_interband_ε2_from_800_to_2500_nm": 31}, "ground_state": {"method": "r²SCAN", "program": "dft", "energy_above_hull_meV_per_atom": 66, "magnetic_order": "none"}, "notes_on_the_results": {"notes": ["The free electrons' plasma energy is 3.91 eV (3.7 across c and 4.4 along c). The plasmon is given for light polarised along c, where the crystal conducts best. That polarisation's ε₁ first rises through zero at 1.53 eV, but with an ε₂ of 14 that is too damped to count as a plasmon. The lowest zero that is sharp, or has little loss, is the plasmon at 6.76 eV. By axis, the lowest plasmons are: none under 8 eV (a zero at 2.50 eV is too damped) across c and 6.76 eV (a zero at 1.53 eV is too damped) along c.", "For light polarised along c, the ε₂ of the transitions between bands is already over 1 at 0.3 eV, the lowest energy that is looked at, so no onset is given. A clear window, in which it stays under 1 just above the plasmon, is looked for only where the plasmon lies under 5 eV.", "At 633 nm, by axis, ε is −3.2 + 14i across c and 2.3 + 14i along c. Depending on the polarisation, it reflects 53% across c and 45% along c, a contrast of 8 points.", "The absorption of a small sphere of it in water has no strong, clear peak between 0.5 and 5 eV, but rises to 117 μm² per μm³ by 5 eV. The sphere's plasmon needs ε₁ near −3.5 and a small ε₂.", "From 1.54 eV to 2.49 eV, ε₁ is negative for one polarisation and positive for another, and that is the widest of several such stretches. But to count as hyperbolic it has to be larger in size than ε₂ in both, and no such range is 0.05 eV wide. Within that stretch it comes nearest at 2.24 eV, where ε is −2.0 + 11i across c and 2.3 + 13i along c."]}, "run_times": {"this_property": ["r²SCAN single point with independent-particle optics (7 atoms, 8×8×8 k-mesh, 125 bands, k·p interpolation between the k-points): 53 s on 4 vCPUs (AMD EPYC)."]}}